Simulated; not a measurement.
{"formula": "AcCuPuO6", "space_group": "C2", "property": "altermagnetism and spin splitting", "method": {"name": "r²SCAN+U (U = 3 eV on Cu)", "program": "dft", "known_error": "Its classing of a given order agreed with a second analysis for all 137 antiferromagnets in our tests, so it is as sure as the calculated order and structure."}, "notes": ["The values leave out spin–orbit coupling.", "The remaining notes are on the crystal's structure and ground state.", "A partly filled 5f shell has several states in r²SCAN, and a calculation can end in one that is up to 0.1 eV per atom above the lowest, with another gap and another ranking of the magnetic orders.", "The moments on plutonium are the spins alone, without the orbital moment, which opposes the spin and is usually as large or larger. The real moments on plutonium, and their order, may be quite different, or they may vanish.", "r²SCAN puts the filled 5f levels of plutonium too high and the empty ones too low, so the real gap may be much wider than r²SCAN's, as it was by 1.5 to 2 eV in our tests of three dioxides.", "With spin–orbit coupling a gap in r²SCAN+U is usually too narrow, so it needn't be nearer the real one than the gap without.", "r²SCAN+U can choose the wrong magnetic order, or give one to a crystal that really has none."], "structure": {"cell": {"a": 5.642, "b": 8.857, "c": 5.421, "beta": 93.75}, "sites": [["Cu", "2a", 0, 0, 0], ["Ac", "2b", 0, 0.3049, 0.5], ["Pu", "2a", 0, 0.6626, 0], ["O", "4c", 0.1281, 0.8314, 0.2135], ["O", "4c", 0.1461, 0.5182, 0.2315], ["O", "4c", 0.1889, 0.1517, 0.1857]], "relaxed_in": "r²SCAN+U (U = 3 eV on Cu)", "starting_structure": "a calculated one from the Alexandria database"}, "values": {"is_altermagnet": false, "largest_spin_moment_within_a_sphere_μB": 1.15}, "ground_state": {"method": "r²SCAN+U", "program": "dft", "energy_above_hull_meV_per_atom": 40, "magnetic_order": "antiferromagnetic"}, "notes_on_the_results": {"notes": ["In the calculated order, spins are opposed in all of the Cu–Pu pairs at 2.99 Å and in all at 3.17 Å. The real crystal's pattern can be another.", "It isn't an altermagnet, since a translation takes one spin's atoms to the other's, which makes the two spins' bands the same at every k-point. None of the orders that were searched is one."]}}